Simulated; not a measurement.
{"reaction": "SnH3(vinyl) → SnH4 + C2H2", "what": "β-Hydride elimination from vinyl in trihydrido(vinyl)tin, in the gas", "ligands": {"vinyl": "vinyl"}, "about": "Each species is calculated as one uncharged molecule in vacuum, in its lowest form found, whatever its form in a real solid, liquid or vapour. Molecules are chosen to fill series, and some have never been made.", "series": ["β-Hydride elimination from vinyl in MH3(vinyl), in the gas", "β-Hydride elimination from X in SnH3X, in the gas", "β-Hydride elimination from vinyl in Sn(vinyl)Z3, in the gas"], "method": {"program": "The DFT code, in Gaussian basis sets, with all electrons and scalar relativity (X2C).", "structures": "Shapes, conformers and spins were searched with the learned potential OrbMol-v2. The lowest few of each spin were then relaxed in PBE0-D3(BJ), which also gave the harmonic vibrations. That used x2c-TZVPPall on C and H, and the energies' basis on other atoms.", "energies": "Single points on those structures, each with a search for lower electronic states, in x2c-TZVPPall (quadruple zeta from K on) with added diffuse functions, and with no counterpoise correction. Open shells are unrestricted, and so is a singlet where that lowers it. Each species has the spin that is lowest in ωB97M-V, which is the main method. ωB97M(2) is a double hybrid.", "CCSD(T)": "On restricted Hartree–Fock orbitals, in x2c-TZVPPall, plus MP2's change on going to x2c-QZVPPall with added diffuse functions. Hf to Hg instead have cc-pwCVTZ-PP and cc-pwCVQZ-PP, with core potentials. The valence is correlated, with any shells just under it, and the rest is frozen. It isn't extrapolated to a complete basis.", "thermal_terms": "An ideal gas at 1 bar, of rigid rotors with PBE0-D3(BJ)'s unscaled harmonic vibrations. The entropy of modes under about 100 cm⁻¹ is damped by Grimme's formula. Only one conformer counts, so entropies and free energies of floppy molecules are rough. All the methods share these terms, and the spin–orbit shift.", "charges_and_bond_orders": "Intrinsic charges and spin populations come from the DFT code's own form of intrinsic atomic orbitals, and bond orders are Wiberg–Mayer indices in similar orbitals.", "spin_orbit_coupling": "Its shift is that of self-consistent two-component PBE0, in a triple-zeta basis with spin–orbit core potentials on heavy atoms. A light degenerate radical has its first-order lowering instead, and a free F, Cl or Br atom has its hydride's shift plus that lowering (an atom's from the DFT code's built-in PBE atom)."}, "check_against_measurements": "This kind of step is unchecked, as the check had no such case. On 16 measured enthalpies of reductive elimination (of H2, CH4, SiH4 or a halogen, mostly from groups 13 and 14), ωB97M-V is off by a mean of 11 kJ/mol (3.7%), and passes the marks that were set beforehand.", "check_of_the_search": "Of 139 random reactions that were searched again, with 2.5 times the effort and other random starts, 0 of 263 species and 2 of 32 saddles came out over 4 kJ/mol lower. The largest fall in a barrier was 41 kJ/mol (13%). The reaction enthalpies moved by a mean of 0.1 kJ/mol (0.04%). That leaves out 1 whose repeat hadn't ended.", "products_less_reactants": {"enthalpy_at_298_K_kJ_per_mol": {"ωB97M-V": 152.5, "PBE0-D3(BJ)": 171.5, "r²SCAN-D4": 162.0, "ωB97M(2)": 149.7, "CCSD(T)": 149.4}, "agreement": "The 5 values agree on its sign. They span 22 kJ/mol, or 14% of ωB97M-V's.", "its_parts_kJ_per_mol": {"ωB97M-V electronic energy": 171.0, "spin–orbit shift": 0.0, "PBE0-D3(BJ) zero-point energy": -22.6, "heating to 298 K": 4.2}, "PBE0-D3(BJ)_entropy_at_298_K_J_per_mol_K": 115, "ωB97M-V_Gibbs_energy_at_1_bar_kJ_per_mol": {"298 K": 118, "500 K": 94, "700 K": 70}, "D3(BJ)_dispersion's_part_of_PBE0's_value_kJ_per_mol": 6.7}, "barrier": {"path": "One step, in the reactant's spin, in which a hydrogen moves from the ligand's β carbon to the centre, through a four-membered ring. No other mechanism was searched, and one may be faster.", "search": "It's the lowest found in 16 tries with the learned potential OrbMol-v2, refined in PBE0-D3(BJ). It was followed downhill to both sides in PBE0-D3(BJ) too.", "check_against_measurements": "This reaction counts as unchecked, as the check had too few cases like it. A check on 9 measured activation energies (of β-hydride elimination from alkyls of B, Al and Ga, and of the decay of SiH4, Si2H6 and GeH4) missed its marks, as only 5 gave a saddle in PBE0. With ωB97M-V added for such saddles, 9 of the same cases give one, and ωB97M-V is off by a mean of 10 kJ/mol (6.3%), and most on Si2H6, whose saddle lies under its products. Its changes between like molecules are 83% off, and too few are clear for a verdict.", "from_the_separate_reactants_to_the_saddle_without_tunnelling": {"enthalpy_at_298_K_kJ_per_mol": {"ωB97M-V": 351.1, "PBE0-D3(BJ)": 342.2, "r²SCAN-D4": 328.0, "ωB97M(2)": 358.9, "CCSD(T)": 357.0}, "agreement": "The 5 values agree on its sign. They span 31 kJ/mol, or 9% of ωB97M-V's.", "its_parts_kJ_per_mol": {"ωB97M-V electronic energy": 371.0, "spin–orbit shift": -0.1, "PBE0-D3(BJ) zero-point energy": -20.6, "heating to 298 K": 0.7}, "PBE0-D3(BJ)_entropy_at_298_K_J_per_mol_K": 12, "ωB97M-V_Gibbs_energy_at_1_bar_kJ_per_mol": {"298 K": 348, "500 K": 345, "700 K": 342}, "D3(BJ)_dispersion's_part_of_PBE0's_value_kJ_per_mol": -0.1}, "saddle_in_PBE0-D3(BJ)": {"imaginary_wavenumber_cm⁻¹": 615, "breaking": [{"bond": "C–H", "length_Å": 1.287, "order": 0.56}, {"bond": "Sn–C", "length_Å": 3.113, "order": 0.22}], "forming": [{"bond": "Sn–H", "length_Å": 1.899, "order": 0.36}], "moving_hydrogen's_intrinsic_charge_e": 0.06, "centre's_intrinsic_charge_e": 0.74, "atoms_Å": "Sn 0.000 0.000 0.000; H 1.082 -1.179 -0.556; H -1.635 -0.206 -0.514; H 0.466 1.611 -0.265; C 0.937 0.068 2.472; C 2.165 -0.205 2.227; H 0.295 0.687 3.088; H 0.050 -0.585 1.806; H 2.996 0.106 2.851"}}, "rates": {"method": "Transition-state theory for this one path, with no tunnelling or recrossing. It's capped where the step or its reverse would outrun the collisions of hard spheres 5 Å across. It's the forward rate alone, in the high-pressure limit, so a small molecule at a reactor's pressure can be far slower, and a surface far faster. The rates aren't checked against measurements, and an error of 10 kJ/mol changes one 8-fold at 300 °C. The methods share their entropies, whose error can be tenfold too, and isn't in the spread.", "200 °C": {"log10_of_the_rate_per_s": {"ωB97M-V": -25.1, "PBE0-D3(BJ)": -24.1, "r²SCAN-D4": -22.6, "ωB97M(2)": -26.0, "CCSD(T)": -25.8}, "spread_across_methods_in_powers_of_ten": 3.4, "in_ωB97M-V": {"set_by": "the saddle", "ΔH_kJ_per_mol": 352, "log10_of_the_prefactor_of_exp(−ΔH/RT)_per_s": 13.7}}, "300 °C": {"log10_of_the_rate_per_s": {"ωB97M-V": -18.3, "PBE0-D3(BJ)": -17.5, "r²SCAN-D4": -16.2, "ωB97M(2)": -19.0, "CCSD(T)": -18.8}, "spread_across_methods_in_powers_of_ten": 2.8, "in_ωB97M-V": {"set_by": "the saddle", "ΔH_kJ_per_mol": 352, "log10_of_the_prefactor_of_exp(−ΔH/RT)_per_s": 13.8}}, "400 °C": {"log10_of_the_rate_per_s": {"ωB97M-V": -13.4, "PBE0-D3(BJ)": -12.7, "r²SCAN-D4": -11.6, "ωB97M(2)": -14.0, "CCSD(T)": -13.9}, "spread_across_methods_in_powers_of_ten": 2.4, "in_ωB97M-V": {"set_by": "the saddle", "ΔH_kJ_per_mol": 352, "log10_of_the_prefactor_of_exp(−ΔH/RT)_per_s": 13.9}}}, "species": [{"species": "SnH3(vinyl)", "name": "trihydrido(vinyl)tin", "formula": "C2H6Sn", "spin": "singlet", "starts_relaxed": {"by the learned potential": 24, "by DFT, until clearly higher": 2}, "in_PBE0-D3(BJ)": {"bonds_to_the_centre": [{"ligand": "H", "count": 3, "distances_Å": {"Sn–H": 1.71}, "bond_order": 0.94, "relaxed_force_constant_N_per_m": 217, "ligand's_intrinsic_charge_e": -0.15}, {"ligand": "vinyl", "count": 1, "distances_Å": {"Sn–C": 2.125}, "bond_order": 0.9, "relaxed_force_constant_N_per_m": 230, "ligand's_intrinsic_charge_e": -0.27}], "angles_degrees": {"C–Sn–H": [107, 111], "H–Sn–H": [108, 110]}, "centre's_charge_e": {"intrinsic": 0.7, "Bader": 1.45}, "dipole_moment_D": 0.61, "highest_filled_level_eV": -7.94, "orbital_gap_eV": 7.53, "zero_point_energy_kJ_per_mol": 162.1, "entropy_at_298_K_J_per_mol_K": 313, "strongest_harmonic_infrared_bands_[cm⁻¹,km/mol]": [[561, 130], [687, 185], [728, 51], [1932, 288], [1939, 165]], "atoms_Å": "Sn 0.000 0.000 0.000; H 0.104 1.422 0.945; H -1.219 -1.002 0.660; H -0.388 0.403 -1.615; C 2.539 -1.249 -1.146; C 1.867 -1.015 -0.026; H 2.172 -0.934 -2.119; H 3.493 -1.770 -1.145; H 2.288 -1.356 0.917"}}, {"species": "SnH4", "name": "tin tetrahydride", "formula": "H4Sn", "spin": "singlet", "starts_relaxed": {"by the learned potential": 16, "by DFT, until clearly higher": 3}, "in_PBE0-D3(BJ)": {"bonds_to_the_centre": [{"ligand": "H", "count": 4, "distances_Å": {"Sn–H": 1.706}, "bond_order": 0.96, "relaxed_force_constant_N_per_m": 222, "ligand's_intrinsic_charge_e": -0.14}], "angles_degrees": {"H–Sn–H": [109, 110]}, "centre's_charge_e": {"intrinsic": 0.55, "Bader": 1.38}, "dipole_moment_D": 0.0, "highest_filled_level_eV": -9.16, "orbital_gap_eV": 8.84, "zero_point_energy_kJ_per_mol": 68.0, "entropy_at_298_K_J_per_mol_K": 229, "strongest_harmonic_infrared_bands_[cm⁻¹,km/mol]": [[682, 427], [1955, 525]], "atoms_Å": "Sn 0.000 0.000 0.000; H 1.240 -0.938 -0.701; H 0.524 1.616 0.150; H -0.377 -0.620 1.543; H -1.387 -0.060 -0.990"}}, {"species": "C2H2", "name": "acetylene", "formula": "C2H2", "smiles": "C#C", "spin": "singlet"}], "run_times": ["search over shapes, conformers and spins, with the learned potential OrbMol-v2, 3 runs (4 to 9 atoms): 14 to 33 s each on 4 vCPUs (AMD EPYC).", "PBE0-D3(BJ) relaxations and vibrations, in the DFT code, 3 runs (4 to 9 atoms): 8 to 91 s each on 4 vCPUs (AMD EPYC).", "single points in four functionals, with PBE0's charges and bond orders, in the DFT code, 4 runs (4 to 9 atoms): 18 to 105 s each on 4 vCPUs (AMD EPYC).", "PBE0 single points without and with spin–orbit coupling, in the DFT code, 4 runs (4 to 9 atoms): 5 to 13 s each on 4 vCPUs (AMD EPYC).", "CCSD(T) in a triple-zeta basis, and MP2 in a quadruple-zeta one, in the DFT code, 2 runs (9 atoms): 24 to 31 s each on 8 vCPUs (AMD EPYC).", "CCSD(T) in a triple-zeta basis, and MP2 in a quadruple-zeta one, in the DFT code, 2 runs (4 to 5 atoms): 8 to 11 s each on 4 vCPUs (AMD EPYC).", "search for the saddle point, with the learned potential OrbMol-v2 (9 atoms): 155 s on 4 vCPUs (AMD EPYC).", "PBE0-D3(BJ) saddle search and vibrations, in the DFT code (9 atoms): 319 s on 4 vCPUs (AMD EPYC)."]}